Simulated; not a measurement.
{"formula": "TlC6OF5", "space_group": "P-1", "property": "electronic permittivity and Born charges", "method": {"name": "HSE06 perturbation theory, with the ions held, on the structure from r²SCAN+rVV10", "program": "dft", "known_error": "In our tests of HSE06 on 19 crystals without moments, the electronic permittivity was typically 2% from the measured one, and at worst 35% too low."}, "notes": ["The indices and the reflectance, at normal incidence, hold well below the gap and above the vibrations, and the polarisability is by Clausius and Mossotti's relation. A single permittivity is a mean over directions, and the single index and the reflectance follow from the mean electronic permittivity. The principal indices are listed lowest first, and the birefringence is their spread.", "Tensors have x along a and y in the plane of a and b, and a Born tensor is that of the atom at its site's listed position, with a row for each direction of the field. An element's sites are numbered in the structure's order.", "The structure's stability wasn't tested in HSE06.", "The values leave out spin–orbit coupling.", "The remaining notes are on the crystal's structure and ground state.", "The gap in r²SCAN+rVV10 is typically 20 to 30% too narrow, by our tests."], "values": {"electronic_permittivity": 2.83, "refractive_index": 1.68, "principal_refractive_indices": [1.511, 1.725, 1.798], "birefringence": 0.287, "reflectance_below_the_gap": 0.065, "electronic_polarisability_Å3_per_formula_unit": 15.0, "electronic_permittivity_tensor": [[2.7, 0.29, 0.22], [0.29, 2.98, -0.3], [0.22, -0.3, 2.8]], "born_charges_e": [{"site": "Tl", "mean": 1.67, "tensor": [[1.7, 0.2, -0.08], [0.13, 1.59, -0.18], [-0.05, -0.13, 1.72]]}, {"site": "C1", "mean": 0.79, "tensor": [[0.89, 0.52, 0.47], [0.79, 0.92, 0.44], [0.4, 0.21, 0.54]]}, {"site": "C2", "mean": 0.41, "tensor": [[0.38, -0.13, 0.66], [-0.31, -0.23, -0.23], [0.67, 0.07, 1.07]]}, {"site": "C3", "mean": 0.52, "tensor": [[0.02, 0.3, -0.25], [0.25, 1.3, -0.7], [-0.23, -0.61, 0.26]]}, {"site": "C4", "mean": 0.89, "tensor": [[0.01, 0.37, -0.31], [0.46, 2.13, -1.19], [-0.35, -1.24, 0.52]]}, {"site": "C5", "mean": 0.82, "tensor": [[0.54, 0.06, 0.54], [-0.05, 0.43, -0.32], [0.67, -0.27, 1.5]]}, {"site": "C6", "mean": 0.42, "tensor": [[0.84, 0.52, 0.57], [0.6, 0.22, 0.69], [0.42, 0.55, 0.21]]}, {"site": "O", "mean": -1.81, "tensor": [[-1.3, -0.37, 0.26], [-0.42, -2.55, 0.91], [0.26, 0.89, -1.6]]}, {"site": "F1", "mean": -0.75, "tensor": [[-0.21, -0.36, 0.08], [-0.36, -1.48, 0.61], [0.08, 0.59, -0.54]]}, {"site": "F2", "mean": -0.73, "tensor": [[-0.64, 0.09, -0.61], [0.02, -0.36, 0.26], [-0.46, 0.27, -1.18]]}, {"site": "F3", "mean": -0.75, "tensor": [[-0.84, -0.64, -0.38], [-0.69, -0.99, -0.39], [-0.38, -0.33, -0.43]]}, {"site": "F4", "mean": -0.71, "tensor": [[-0.87, -0.64, -0.36], [-0.51, -0.69, -0.2], [-0.39, -0.32, -0.56]]}, {"site": "F5", "mean": -0.77, "tensor": [[-0.51, 0.08, -0.6], [0.1, -0.3, 0.31], [-0.64, 0.33, -1.51]]}]}, "structure": {"cell": {"a": 4.161, "b": 8.913, "c": 9.683, "alpha": 109.17, "beta": 102.21, "gamma": 88.6}, "sites": [["Tl", "2i", 0.1975, 0.344, 0.3215], ["C", "2i", 0.0097, 0.8825, 0.3057], ["C", "2i", 0.0241, 0.2258, 0.6232], ["C", "2i", 0.2023, 0.1278, 0.8288], ["C", "2i", 0.2679, 0.3501, 0.6801], ["C", "2i", 0.4462, 0.2485, 0.8895], ["C", "2i", 0.4768, 0.3555, 0.8164], ["O", "2i", 0.2927, 0.454, 0.6127], ["F", "2i", 0.1715, 0.0232, 0.8979], ["F", "2i", 0.1918, 0.7869, 0.5063], ["F", "2i", 0.252, 0.9959, 0.3648], ["F", "2i", 0.2789, 0.5309, 0.1214], ["F", "2i", 0.3446, 0.7394, 0.9811]], "relaxed_in": "r²SCAN+rVV10", "starting_structure": "a measured one from the Crystallography Open Database"}, "ground_state": {"method": "r²SCAN+rVV10", "program": "dft", "energy_above_hull_meV_per_atom": 357, "magnetic_order": "none"}, "notes_on_the_results": {"notes": ["The remaining notes are on the crystal's structure and ground state.", "Its volume ends 5% smaller than in the measured structure from which it began. The calculation leaves out thermal and zero-point expansion."]}, "run_times": {"this_property": ["HSE06 single point (26 atoms, 16 k-points): 11 s on 16 vCPUs (AMD EPYC).", "HSE06 DFPT permittivity and Born charges with their ground state (26 atoms, 16 k-points, further k-points of its own for the field's response): 3.6 min on 16 vCPUs (Intel Xeon).", "Together these used 61 vCPU-minutes."]}}